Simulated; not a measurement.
{"formula": "Sr3Sc4O9", "space_group": "R3", "property": "Pockels effect", "method": {"name": "r²SCAN perturbation theory for χ⁽²⁾, the Raman tensors, the Born charges and the vibrations at Γ, in a clamped cell at 0 K and at low optical frequency", "program": "The DFT code, with our own scripts for combining those by Veithen, Gonze and Ghosez's formula", "known_error": "In our tests on ten bulk crystals with gaps over 1.5 eV in r²SCAN, a main entry was typically 16% from the measured one and 0.6 to 1.3 times it, but three or four times off against films of AlN and GaN, and other entries were rougher."}, "notes": ["r is in Voigt's notation, with x along a and z along c. Symmetry gives the entries that aren't listed, and all change sign in the inverted crystal.", "Each largest value is over all polarisations of the light and directions of the field. The field's sense, which isn't given, is the one that makes r positive, and its parts' signs follow that.", "A field E changes the refractive index n by −n³rE/2.", "The remaining notes are on the crystal's structure and ground state.", "The gap in r²SCAN is typically 20 to 30% too narrow, by our tests."], "caution": "Some of these results are doubtful; see the notes after them.", "values": {"largest_r_pm_per_V": 5.13, "largest_n3r_pm_per_V": 43.1, "largest_n3r_over_the_permittivity_along_the_field_pm_per_V": 0.79, "of_the_largest_r": {"light_polarised": "along c", "field": "along c", "electrons_part_pm_per_V": 0.17, "ions_part_pm_per_V": 4.96, "clamped_permittivity_along_the_field": 59.3, "vibrations_that_give_most": [{"frequency_cm-1": 41, "part_pm_per_V": 3.99, "kinetic_energy": "78% on Sr and 17% on O"}, {"frequency_cm-1": 300, "part_pm_per_V": 0.58, "kinetic_energy": "54% on Sc and 44% on O"}]}, "of_the_largest_n3r_over_the_permittivity": {"light_polarised": "at θ = 5° from z and φ = −26° from x", "field": "at θ = 50° from z and φ = −144° from x", "refractive_index": 2.032, "r_pm_per_V": 3.34, "electrons_part_pm_per_V": 0.12, "ions_part_pm_per_V": 3.22, "clamped_permittivity_along_the_field": 35.3, "vibrations_that_give_most": [{"frequency_cm-1": 41, "part_pm_per_V": 2.57, "kinetic_energy": "78% on Sr and 17% on O"}]}, "r_pm_per_V": {"r33": -5.13, "r11": 0.87, "r13": -0.69, "r22": 0.39, "r41": -0.23, "r51": 0.12}, "electrons_parts_pm_per_V": {"r33": -0.17, "r11": 0.21, "r13": 0.07, "r22": 0.08, "r41": 0.0, "r51": 0.07}, "ions_parts_pm_per_V": {"r33": -4.96, "r11": 0.66, "r13": -0.77, "r22": 0.32, "r41": -0.23, "r51": 0.05}, "refractive_indices_for_light_polarised": {"across c": 1.987, "along c": 2.033}}, "structure": {"cell": {"a": 5.671, "c": 23.6}, "sites": [["Sr", "3a", 0, 0, 0], ["Sr", "3a", 0, 0, 0.1686], ["Sr", "3a", 0, 0, 0.5774], ["Sc", "3a", 0, 0, 0.3029], ["Sc", "3a", 0, 0, 0.4276], ["Sc", "3a", 0, 0, 0.7415], ["Sc", "3a", 0, 0, 0.8669], ["O", "9b", 0.0127, 0.5733, 0.0294], ["O", "9b", 0.1068, 0.3347, 0.9182], ["O", "9b", 0.1151, 0.7735, 0.4763]], "relaxed_in": "r²SCAN", "starting_structure": "a calculated one from the Alexandria database"}, "ground_state": {"method": "r²SCAN", "program": "dft", "energy_above_hull_meV_per_atom": 39, "magnetic_order": "none"}, "notes_on_the_results": {"notes": ["The electrons' response keeps r²SCAN's own gap, which is about 4.1 eV on its k-mesh, though a mesh can miss the band edges. The cell is clamped, as above its acoustic resonances, so the part that a piezoelectric strain adds is left out.", "An error of 0.06 eV/Å² in the force constants could change the largest r by up to about 0.84 pm/V.", "The product n³r is largest for about the same light and field as r.", "An error of 0.06 eV/Å² in the force constants could change the r in the largest n³r over the permittivity by up to about 0.55 pm/V."]}, "run_times": {"this_property": ["r²SCAN DFPT Raman tensors and χ⁽²⁾ with their ground state (16 atoms, 3×3×3 k-mesh, 4×4×4 k-mesh for the density and further k-points of its own for the field's response): 63 s on 16 vCPUs (AMD EPYC).", "r²SCAN DFPT Γ-point phonons, permittivity and Born charges with their ground state (16 atoms, 49 k-points, further k-points of its own for the field's response): 30 s on 16 vCPUs (AMD EPYC).", "Together these used 25 vCPU-minutes."]}}